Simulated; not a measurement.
{"material": "amorphous SiO₂/largely crystalline HfO₂ with an oxide layer of 75% Ba and 25% Ca", "family": "dipole layers between amorphous silica and largely crystalline hafnia", "design": {"dopant": "Ca", "codopant": "Ba", "share": 75}, "added_cations_1e14_per_cm2": {"Ba": 5.44, "Ca": 1.81}, "method": "Learned potentials made this structure. NEP89 quenched the two films, and PET-MAD relaxed them, and then, with every mass set to 25 u, melted the middle of the stack at 5000 K, held it at 3200 K for 4.5 ps, cooled it to 1400 K in 9 ps and then to 100 K, and relaxed it. r²SCAN at 500 eV (PAW, Γ point, dipole correction) then relaxed it for up to 12 steps, towards 0.12 eV/Å. Atoms tagged 0 stayed where the potentials put them, and those tagged 2 moved as one body. The undoped stacks' and crystalline oxides' values were calculated beforehand in the DFT code, with the same PAW files. A threshold shift is the vacuum step of a blank, which is the same stack with a layer of HfO₂, less this stack's.", "check_against_measurements": "This method missed its check: for six elements, differences between mean shifts were 0.32 V off, where 0.25 was allowed and predicting no change gives 0.44. That supports a large change's direction, and not its size. The other quantities are unchecked. No measured shift was compared for Ba. No measured shift was compared for Ca.", "limits": "There is no silicon channel, gate metal or fixed charge, and the layer was put at the interface by hand. The potentials have no explicit long-range electrostatics. PET-MAD's energies favour large dipoles more than r²SCAN's do, so it probably exaggerates differences between layers. The slab's free faces can set its gap. The melt's height is fixed by an assumed volume for each oxide, which the added thickness mostly repeats.", "note": "This is one small glass. Its step scatters from glass to glass by 0.6 to 1.2 V, depending on the layer, so only the mean of many is a prediction. A state's shares are as the DFT code divides it among the atoms, and another division would give other shares.", "zero_of_the_shifts": "The blank only adds HfO₂ to HfO₂, which should shift nothing, yet its vacuum step lies 0.26 ± 0.05 V from that of the stack with no layer, for an unknown cause. So the zero of these shifts is unsure by about that much, and those from the blank were mostly more negative than the measured ones.", "threshold_shift_of_all_cells_V": {"mean": -1.33, "standard_error": 0.085, "cells": 128, "mean_from_the_stack_with_no_layer": -1.065}, "r2SCAN": {"vacuum_step_hafnia_less_silica_eV": -0.945, "slab_gap_eV": 4.246, "highest_filled_state_shares": {"O": 0.95, "Si": 0.04, "Hf": 0.0, "Ba": 0.01, "Ca": 0.0}, "lowest_empty_state_shares": {"O": 0.39, "Si": 0.0, "Hf": 0.61, "Ba": 0.0, "Ca": 0.0}, "threshold_shift_V": -0.473, "largest_force_left_eV_per_angstrom": 0.067, "dopants": {"Ba": {"effective_coordination_number": 5.46, "oxygen_bond_angstrom": 2.695, "share_of_its_oxygens_on_Si": 0.83, "share_of_its_oxygens_on_Hf": 0.38}, "Ca": {"effective_coordination_number": 4.94, "oxygen_bond_angstrom": 2.268, "share_of_its_oxygens_on_Si": 0.36, "share_of_its_oxygens_on_Hf": 0.64}}, "Si_O_Si_bridges": 38, "oxygens_on_one_Si": 19, "O_O_bonds": 0}, "structure_from_the_learned_potentials": {"cell_angstrom": [10.5, 10.5, 30.0], "elements": "O O O O O O Si O O O O O Si Si O O Si O O Si O O Si Si O O O Si O Si Si O O O O O Si O O O Si O O Si Si Si O Si Si Si Si Si O O Si Si O O O O O Si O O Si O O O O O O O Hf O Hf Hf O Hf Hf Hf O Hf O O O O O O O Hf Hf O Hf Hf O O O O Hf O O O Hf O O O O Hf O O O O O Hf O O O Hf Hf Hf O Hf O O O Hf Hf O O O O O O O O O O Hf Hf O O O Hf O Ba O Ba Ba Ba O Ca O O O Ca O O Ba Ba O", "tags": "1101110100001111010000111111010101100110101000101111100111111001100000012111212122221221212121112122112121121112211121111222212211221222212111221111111111111111", "positions_angstrom": [[6.432, 4.495, 11.223], [0.614, 3.836, 12.819], [5.738, 10.232, 6.532], [6.502, 7.963, 13.951], [0.616, 8.098, 16.236], [4.616, 1.094, 10.936], [6.43, 6.566, 7.761], [10.394, 6.083, 11.81], [1.25, 0.537, 7.646], [0.655, 1.933, 5.525], [3.642, 8.702, 6.971], [6.142, 5.999, 9.282], [6.512, 2.124, 17.193], [3.628, 7.755, 10.81], [10.044, 1.362, 9.341], [6.536, 9.758, 11.919], [0.728, 7.141, 8.162], [2.214, 1.471, 9.83], [9.621, 7.134, 5.615], [8.644, 1.46, 8.5], [10.139, 5.967, 7.919], [3.02, 0.403, 5.853], [3.526, 4.971, 16.998], [9.786, 4.648, 12.349], [8.785, 8.666, 12.956], [8.947, 3.778, 11.238], [8.898, 0.75, 13.295], [1.236, 6.281, 10.886], [0.461, 9.756, 5.42], [7.188, 8.348, 12.561], [0.999, 1.764, 8.682], [2.812, 9.293, 14.21], [2.16, 6.698, 7.509], [0.852, 7.367, 9.729], [6.888, 1.983, 11.718], [4.944, 6.432, 7.046], [1.363, 0.512, 6.029], [7.69, 2.553, 9.34], [0.665, 9.803, 12.334], [7.773, 0.113, 8.274], [3.537, 0.382, 9.941], [8.379, 9.39, 6.103], [6.036, 2.463, 18.717], [7.14, 9.61, 7.16], [4.124, 10.233, 6.91], [3.674, 7.267, 7.682], [5.282, 0.965, 13.549], [10.28, 2.947, 6.51], [0.26, 9.633, 16.339], [9.747, 9.933, 13.133], [1.706, 10.196, 13.584], [7.488, 3.201, 10.843], [4.858, 6.844, 11.486], [0.056, 8.493, 7.566], [9.87, 8.713, 6.114], [5.835, 0.777, 12.074], [0.219, 10.074, 14.631], [1.953, 1.283, 13.525], [6.256, 3.009, 15.932], [1.894, 4.925, 10.414], [8.882, 4.866, 13.657], [9.252, 5.818, 6.563], [8.962, 2.128, 7.048], [7.337, 7.108, 11.487], [6.206, 6.11, 10.874], [9.746, 4.379, 5.919], [3.961, 7.389, 9.277], [6.796, 8.162, 7.824], [7.65, 5.815, 6.968], [4.055, 0.388, 8.404], [0.745, 3.134, 7.826], [3.395, 9.406, 10.654], [5.214, 6.827, 23.05], [8.719, 7.19, 20.888], [5.112, 0.5, 19.17], [9.621, 3.41, 17.355], [5.213, 2.943, 24.523], [7.058, 8.599, 20.459], [3.464, 4.239, 24.153], [1.719, 5.831, 19.213], [1.714, 2.943, 24.526], [6.965, 9.49, 24.151], [10.464, 0.46, 22.765], [6.964, 2.989, 22.569], [5.285, 7.095, 20.951], [5.216, 8.195, 24.521], [5.214, 0.135, 24.575], [7.191, 4.797, 19.372], [3.462, 2.988, 22.568], [0.118, 3.017, 20.452], [3.464, 9.489, 24.151], [3.547, 9.686, 18.717], [6.962, 4.239, 24.153], [1.782, 0.361, 19.027], [0.389, 3.151, 15.998], [1.784, 4.297, 20.609], [3.464, 0.461, 22.761], [8.149, 1.913, 17.434], [8.712, 6.825, 23.051], [10.467, 8.24, 22.564], [1.818, 9.574, 20.618], [7.02, 10.232, 18.995], [10.464, 9.487, 24.152], [1.689, 1.749, 20.838], [3.465, 5.712, 22.764], [3.494, 6.953, 19.114], [8.815, 5.047, 16.698], [1.713, 6.825, 23.049], [10.348, 4.419, 18.988], [8.647, 2.279, 20.668], [5.616, 0.728, 17.044], [8.714, 8.194, 24.522], [8.713, 0.136, 24.58], [6.752, 3.243, 20.47], [5.028, 4.394, 20.63], [1.736, 7.042, 20.962], [10.465, 2.987, 22.571], [8.956, 0.306, 18.753], [0.006, 8.38, 20.462], [3.454, 3.138, 20.337], [0.225, 7.085, 18.941], [5.215, 1.576, 23.05], [3.465, 8.238, 22.566], [1.714, 5.385, 24.576], [5.213, 5.385, 24.578], [5.416, 5.944, 19.225], [1.714, 1.575, 23.053], [8.715, 2.944, 24.526], [6.748, 7.436, 18.84], [5.207, 9.602, 20.666], [8.71, 5.385, 24.579], [6.962, 5.711, 22.763], [3.373, 1.702, 18.866], [6.967, 8.24, 22.565], [1.713, 8.193, 24.52], [6.966, 0.463, 22.763], [1.715, 0.134, 24.578], [3.518, 8.416, 20.488], [10.463, 4.239, 24.155], [5.163, 1.79, 20.902], [2.155, 5.885, 17.119], [0.107, 9.666, 18.842], [8.716, 1.576, 23.054], [10.462, 5.711, 22.765], [3.271, 8.244, 16.5], [1.533, 0.038, 16.898], [2.932, 3.34, 11.905], [0.466, 5.812, 15.055], [6.727, 5.32, 14.971], [9.25, 10.092, 16.791], [8.71, 6.245, 18.64], [0.034, 1.772, 18.789], [3.417, 4.312, 18.536], [3.49, 4.216, 15.603], [10.394, 2.224, 14.076], [4.921, 5.853, 17.152], [2.378, 7.195, 11.676], [7.064, 10.263, 15.062], [3.563, 1.722, 15.565], [8.847, 9.714, 20.548]]}, "structure_after_r2SCAN": {"cell_angstrom": [10.5, 10.5, 30.0], "elements": "O O O O O O Si O O O O O Si Si O O Si O O Si O O Si Si O O O Si O Si Si O O O O O Si O O O Si O O Si Si Si O Si Si Si Si Si O O Si Si O O O O O Si O O Si O O O O O O O Hf O Hf Hf O Hf Hf Hf O Hf O O O O O O O Hf Hf O Hf Hf O O O O Hf O O O Hf O O O O Hf O O O O O Hf O O O Hf Hf Hf O Hf O O O Hf Hf O O O O O O O O O O Hf Hf O O O Hf O Ba O Ba Ba Ba O Ca O O O Ca O O Ba Ba O", "tags": "1101110100001111010000111111010101100110101000101111100111111001100000012111212122221221212121112122112121121112211121111222212211221222212111221111111111111111", "positions_angstrom": [[6.54, 4.578, 11.235], [0.699, 3.941, 12.811], [5.738, 10.232, 6.532], [6.656, 8.058, 13.901], [0.708, 8.257, 16.189], [4.632, 1.138, 10.923], [6.43, 6.566, 7.761], [10.415, 6.141, 11.776], [1.25, 0.537, 7.646], [0.655, 1.933, 5.525], [3.642, 8.702, 6.971], [6.142, 5.999, 9.282], [6.592, 2.262, 17.16], [3.667, 7.782, 10.809], [10.048, 1.349, 9.334], [6.591, 9.844, 11.866], [0.728, 7.141, 8.162], [2.223, 1.485, 9.821], [9.621, 7.134, 5.615], [8.644, 1.46, 8.5], [10.139, 5.967, 7.919], [3.02, 0.403, 5.853], [3.614, 5.13, 16.978], [9.844, 4.706, 12.34], [8.892, 8.803, 12.836], [9.024, 3.802, 11.238], [9.001, 0.888, 13.215], [1.259, 6.333, 10.868], [0.461, 9.756, 5.42], [7.291, 8.456, 12.493], [0.999, 1.764, 8.682], [2.904, 9.424, 14.158], [2.16, 6.698, 7.509], [0.867, 7.419, 9.717], [6.905, 2.056, 11.694], [4.944, 6.432, 7.046], [1.363, 0.512, 6.029], [7.732, 2.588, 9.337], [0.782, 9.936, 12.279], [7.773, 0.113, 8.274], [3.554, 0.404, 9.942], [8.379, 9.39, 6.103], [6.148, 2.596, 18.694], [7.14, 9.61, 7.16], [4.124, 10.233, 6.91], [3.674, 7.267, 7.682], [5.345, 1.036, 13.534], [10.28, 2.947, 6.51], [0.353, 9.794, 16.277], [9.849, 10.07, 13.049], [1.801, 10.338, 13.542], [7.554, 3.256, 10.84], [4.912, 6.894, 11.483], [0.056, 8.493, 7.566], [9.87, 8.713, 6.114], [5.868, 0.845, 12.05], [0.31, 10.218, 14.567], [2.045, 1.425, 13.496], [6.279, 3.169, 15.928], [1.915, 4.995, 10.349], [8.946, 4.922, 13.648], [9.252, 5.818, 6.563], [8.962, 2.128, 7.048], [7.392, 7.222, 11.405], [6.27, 6.175, 10.867], [9.746, 4.379, 5.919], [3.961, 7.389, 9.277], [6.796, 8.162, 7.824], [7.65, 5.815, 6.968], [4.055, 0.388, 8.404], [0.745, 3.134, 7.826], [3.445, 9.429, 10.656], [5.299, 7.008, 23.028], [8.801, 7.346, 20.867], [5.202, 0.65, 19.145], [9.71, 3.558, 17.341], [5.298, 3.124, 24.501], [7.139, 8.755, 20.427], [3.549, 4.42, 24.131], [1.8, 5.995, 19.199], [1.799, 3.125, 24.503], [7.05, 9.671, 24.128], [10.549, 0.641, 22.742], [7.049, 3.17, 22.546], [5.379, 7.264, 20.922], [5.302, 8.376, 24.499], [5.299, 0.316, 24.553], [7.273, 4.945, 19.338], [3.547, 3.169, 22.546], [0.21, 3.181, 20.43], [3.549, 9.671, 24.128], [3.626, 9.839, 18.692], [7.047, 4.42, 24.131], [1.868, 0.519, 19.003], [0.48, 3.31, 15.994], [1.88, 4.458, 20.583], [3.549, 0.642, 22.739], [8.233, 2.061, 17.361], [8.797, 7.006, 23.029], [10.552, 8.421, 22.542], [1.902, 9.744, 20.595], [7.109, 10.376, 18.971], [10.549, 9.668, 24.13], [1.772, 1.915, 20.809], [3.55, 5.893, 22.742], [3.58, 7.111, 19.105], [8.91, 5.192, 16.673], [1.799, 7.006, 23.026], [10.434, 4.58, 18.968], [8.733, 2.439, 20.654], [5.712, 0.858, 17.01], [8.8, 8.375, 24.5], [8.799, 0.317, 24.558], [6.841, 3.4, 20.445], [5.117, 4.558, 20.608], [1.823, 7.21, 20.939], [10.55, 3.168, 22.549], [9.044, 0.46, 18.721], [0.089, 8.544, 20.436], [3.547, 3.298, 20.316], [0.31, 7.244, 18.921], [5.3, 1.757, 23.028], [3.55, 8.42, 22.544], [1.799, 5.566, 24.554], [5.299, 5.566, 24.555], [5.492, 6.096, 19.206], [1.799, 1.756, 23.03], [8.8, 3.126, 24.503], [6.837, 7.588, 18.808], [5.291, 9.772, 20.648], [8.795, 5.566, 24.557], [7.048, 5.892, 22.741], [3.46, 1.86, 18.846], [7.053, 8.421, 22.543], [1.799, 8.375, 24.498], [7.052, 0.644, 22.74], [1.8, 0.316, 24.556], [3.603, 8.582, 20.465], [10.548, 4.42, 24.132], [5.253, 1.961, 20.873], [2.239, 6.042, 17.109], [0.194, 9.828, 18.816], [8.801, 1.758, 23.032], [10.547, 5.893, 22.743], [3.343, 8.399, 16.471], [1.609, 0.207, 16.849], [2.978, 3.398, 11.823], [0.548, 5.933, 15.041], [6.822, 5.461, 14.973], [9.35, 10.252, 16.742], [8.794, 6.387, 18.626], [0.1, 1.935, 18.768], [3.534, 4.473, 18.515], [3.556, 4.373, 15.586], [10.485, 2.34, 14.088], [4.999, 6.029, 17.119], [2.413, 7.222, 11.67], [7.175, 10.376, 15.021], [3.667, 1.882, 15.538], [8.934, 9.87, 20.515]]}, "run_times": ["melt and quench of 2 cells with the learned potential PET-MAD, 64 runs (160 atoms): 2,040 to 4,809 s each on 4 vCPUs (AMD EPYC, Intel Xeon).", "r²SCAN relaxation, 128 runs (160 atoms): 93 to 1,182 s each on 16 vCPUs (AMD EPYC, Intel Xeon).", "HSE06 single point, 4 runs (160 atoms): 399 to 710 s each on 16 vCPUs (AMD EPYC, Intel Xeon)."]}